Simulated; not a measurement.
{"formula": "Li2MnTi2S6", "space_group": "C2/m", "property": "refractive index and optical absorption", "method": {"name": "r²SCAN by independent particles, moved to HSE06's gap, without excitons, local fields, phonons or spin–orbit coupling", "program": "dft", "known_error": "We have no test on magnets, and in our tests on 54 other crystals with direct gaps over 1.2 eV, it missed the refractive index measured below the gap by 3% on average."}, "notes": ["HSE06 can hold up moments and open a false gap in a compound that is really a metal, as many with one d electron or a mixed valence are.", "The onsets share the error of HSE06's gap. In our tests on 44 magnetic insulators of 3d metals, HSE06 missed the measured gap, mostly an edge of absorption, by 0.7 eV on average, and was usually too wide.", "Coordinates of k are in the reciprocal axes of the conventional cell.", "The remaining notes are on the crystal's structure and ground state.", "r²SCAN can choose the wrong magnetic order, or give one to a crystal that really has none."], "caution": "Some of these results are doubtful; see the notes after them.", "values": {"refractive_index_at_long_wavelengths": 3.29, "electronic_permittivity": 10.8, "refractive_index_at_589_nm": 3.19, "refractive_index_at_589_nm_by_polarisation": {"nearly perpendicular to the ab plane": 2.87, "along b": 3.16, "at 8° from a": 3.52}, "birefringence_at_long_wavelengths": 1.031, "birefringence_at_589_nm": 0.641, "abbe_number": null, "onset_of_direct_absorption_at_1_per_μm_eV": 1.08, "onset_above_band_gap_eV": 0.15, "onset_of_direct_absorption_at_10_per_μm_eV": 1.13, "direct_absorption_at_589_nm_per_μm": 12, "efficiency_of_an_ideal_solar_cell_0.5_μm_thick_by_direct_absorption_percent": 26.5}, "structure": {"cell": {"a": 6.075, "b": 10.685, "c": 6.39, "beta": 108.38}, "sites": [["Li", "4g", 0, 0.1639, 0], ["Mn", "2c", 0, 0, 0.5], ["Ti", "4h", 0, 0.3337, 0.5], ["S", "4i", 0.2659, 0, 0.2712], ["S", "8j", 0.2471, 0.1746, 0.7297]], "relaxed_in": "r²SCAN", "starting_structure": "a calculated one from the Alexandria database"}, "ground_state": {"method": "r²SCAN", "program": "dft", "energy_above_hull_meV_per_atom": 12, "magnetic_order": "ferromagnetic"}, "notes_on_the_results": {"notes": ["Every transition is moved up by 0.71 eV, which makes the least direct gap 1.08 eV, as in HSE06. The band gap in HSE06 is 0.94 eV, and without a phonon or the flip of a spin nothing is absorbed between the two.", "The transition across r²SCAN's least direct gap, at the zone-boundary point k = (0, 1, 0), is forbidden or nearly so: its Kane energy 2|p|²/m is under 0.01 eV. The first transition at that point whose mean Kane energy is 1 eV or more lies 2.25 eV higher. But absorption is strong just above that gap, so the transition across the least direct gap doesn't describe the edge.", "Some polarisation reaches 1 per μm at 1.08 eV, and at 1.44 eV all of them do, a spread of 0.36 eV. The first polarisation lies along b and the last perpendicular to the ab plane, 90° apart.", "Up to 8 eV, the mean ε₂, smoothed by 0.1 eV, has peaks of 8.5 at 1.5 eV, 8.3 at 3.3 eV and 8.8 at 5.0 eV.", "Light of 589 nm lies above the direct gap, so the index there is the real part of a complex one, which we haven't tested and which can change fast with the wavelength. The mean index rises by 0.4999 from 656 to 486 nm, for an Abbe number of 4.4, which doesn't count, since the crystal absorbs at or near those wavelengths.", "Sunlight (AM1.5G) offers 51.5 mA/cm² above the band gap of 0.94 eV, of which a film 500 nm thick on a mirror, with no reflection at its front, absorbs 44.5 by direct transitions. With only the radiative loss of a perfect absorber with that gap, a film's efficiency would be 26.5%. That is as uncertain as the absorption near the edge.", "The shift exceeds the gap that it corrects, so the strength of the absorption near the edge is uncertain. Where that absorption is strong, the index is uncertain too, even at long wavelengths. In a magnet one shift for all transitions is crude, and those within an ion's own shell, which colour many such crystals, are missing.", "The remaining notes are on the crystal's structure and ground state.", "Calculated moments can open a gap as narrow as this crystal's in one that is really a metal, as r²SCAN's do in TaSe₂, though a real gap may also be wider."]}, "run_times": {"this_property": ["HSE06 single point with band energies (11 atoms, 36 k-points, bands at 6 k-points, spin-polarised): 33 s on 16 vCPUs (Intel Xeon).", "PBEsol+U single point (11 atoms, 18 k-points, spin-polarised): 10 s on 4 vCPUs (Intel Xeon).", "HSE06 single point (11 atoms, 36 k-points, spin-polarised): 25 s on 16 vCPUs (Intel Xeon).", "r²SCAN single point with independent-particle optics (11 atoms, 192 k-points, 98 bands, k·p interpolation between the k-points, spin-polarised): 51 s on 16 vCPUs (Intel Xeon).", "r²SCAN single point with independent-particle optics (11 atoms, 192 k-points, 1 k-point for the optics, 29 empty bands, spin-polarised): 39 s on 16 vCPUs (Intel Xeon).", "Together these used 40 vCPU-minutes."]}}